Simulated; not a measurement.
{"formula": "Ca2SiS4", "space_group": "Ama2", "property": "band gap", "method": {"name": "HSE06, without phonons or spin–orbit coupling, but for the values that name the coupling", "program": "dft", "known_error": "In our tests on crystals other than halides to which it gave 4 to 6 eV, HSE06 missed 14 measured band gaps by 0.4 eV on average, nearly always too narrow, and 28 edges of absorption by as much, either way."}, "notes": ["Coordinates of k are in the reciprocal axes of the conventional cell."], "caution": "The crystal's structure or ground state is in some doubt; see the notes after the results.", "structure": {"cell": {"a": 9.447, "b": 9.845, "c": 6.836}, "sites": [["Ca", "4a", 0, 0, 0], ["Ca", "4b", 0.25, 0.1885, 0.4451], ["Si", "4b", 0.25, 0.2695, 0.9593], ["S", "4b", 0.25, 0.0787, 0.8093], ["S", "4b", 0.25, 0.4268, 0.7433], ["S", "8c", 0.0671, 0.2739, 0.1395]], "relaxed_in": "r²SCAN", "starting_structure": "a calculated one from the Open Quantum Materials Database"}, "values": {"band_gap_eV": 4.19, "gap_type": "indirect", "valence_top_at": "zone-boundary point k = (0, 1, 0)", "conduction_bottom_at": "zone-boundary point k = (0, 0.5, 0.5)", "least_direct_gap_eV": 4.28, "least_direct_gap_at": "zone-boundary point k = (0, 1, 0)", "band_gap_with_spin_orbit_eV": 4.19}, "ground_state": {"method": "r²SCAN", "program": "dft", "energy_above_hull_meV_per_atom": 38, "band_gap_eV": 3.55, "magnetic_order": "none"}, "notes_on_the_results": {"notes": ["Spin–orbit coupling doesn't change the gap in r²SCAN on this structure, and so is taken not to change HSE06's.", "The remaining notes are on the crystal's structure and ground state.", "The crystal lies 38 meV per atom above another structure of this formula, one from the Materials Project in space group Pnma."]}, "run_times": {"this_property": ["HSE06 single point with band energies (14 atoms, 18 k-points, bands at 8 k-points): 16 s on 16 vCPUs (AMD EPYC).", "r²SCAN+SOC single point with band energies (14 atoms, 32 k-points, with a search for the band edges over many further k-points): 43 s on 16 vCPUs (AMD EPYC).", "Together these used 16 vCPU-minutes.", "Of these, the runs added for a study of the band edges with spin–orbit coupling (methods run: r²SCAN+SOC) used 11 vCPU-minutes.", "A calculation may also rest on runs that weren't added for it."]}}